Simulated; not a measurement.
{"series": "Core levels of the products of the adsorption of the carboxylic acids, RCOOH, on bare α-Al₂O₃(0001)", "what_changes": "the group R", "about": "These values are gathered from the members' own records, and the series may have further members that aren't given here. A pair of members is compared in the methods that have both. The methods disagree on it if two put it in opposite orders, each by more than any stated margin, and it's otherwise too close to tell if one is within that margin. Signs are counted likewise. A percentage is null where the mean size is within the margin. Agreement between methods doesn't show that they're right.", "quantities": [{"quantity": "O 1s binding energy from the clean face's vacuum level, in eV", "methods_and_checks": ["Plane-wave PAW DFT in VASP 6.6.1, as the difference of total energies with and without a core hole, corrected on a surface for the hole's periodic images. Each functional takes the same structure, which r²SCAN+rVV10 in our DFT code relaxed, mostly from a learned potential's proposal. Each element's binding energies are tied to one measured line, so the functionals' agreement on their size shows little, and it's their changes between members that test them. The runs have a frozen core, and on our test molecules r²SCAN's 2p shifts of Al, Si, P and S were on average 6 to 7% larger than all-electron PySCF's, by up to 0.6 eV, and some metals' were off by as large a share or more. A small shift whose initial- and final-state parts nearly cancel can be off by a larger one. A member with unlike atoms of an element gives the sort that its note names. Unless the quantity names an element, that atom can be of another element from one member to the next, as the one that binds comes first. Outside metals each face has its own zero, its vacuum level, so a change of binding energy between faces includes that of their potentials, and spectra wouldn't show it as it stands. Members can differ in their site and coverage, and their own records have the known errors."], "members": [{"member": "HCOOH", "note": "1s of O in CHO2, bonded to C, and to Al of the surface", "r²SCAN": 537.29, "HSE06": 537.22, "PBEsol": 537.37}, {"member": "AcOH", "note": "1s of O in C2H3O2, bonded to C, and to Al of the surface", "r²SCAN": 537.59, "HSE06": 537.54, "PBEsol": 537.63}, {"member": "EtCOOH", "note": "1s of O in C3H5O2, bonded to C, and to Al of the surface", "r²SCAN": 537.49, "HSE06": 537.45, "PBEsol": 537.53}, {"member": "CF3COOH", "note": "1s of O in C2F3O2, bonded to C, and to Al of the surface; its sort is unchecked against measurements", "r²SCAN": 537.71, "HSE06": 537.68, "PBEsol": 537.72}], "agreement": {"margin": 0.1, "all methods": {"on_each_member's_sign": {"agree": 4, "disagree": 0}, "on_each_pair's_order": {"agree": 4, "disagree": 0, "too_close_to_tell": 2}}, "HSE06 against r²SCAN": {"on_each_member's_sign": {"agree": 4, "disagree": 0}, "on_each_pair's_order": {"agree": 5, "disagree": 0, "too_close_to_tell": 1}, "mean_difference": -0.0475, "mean_absolute_difference_as_percent_of_the_mean_size": 0.0, "mean_absolute_difference_in_changes_between_members_as_percent_of_their_mean_size": 9.6}, "PBEsol against r²SCAN": {"on_each_member's_sign": {"agree": 4, "disagree": 0}, "on_each_pair's_order": {"agree": 4, "disagree": 0, "too_close_to_tell": 2}, "mean_difference": 0.0425, "mean_absolute_difference_as_percent_of_the_mean_size": 0.0, "mean_absolute_difference_in_changes_between_members_as_percent_of_their_mean_size": 15.4}}}, {"quantity": "shift of the named atom's line from the free molecule's, in eV", "methods_and_checks": ["Plane-wave PAW DFT in VASP 6.6.1, as the difference of total energies with and without a core hole, corrected on a surface for the hole's periodic images. Each functional takes the same structure, which r²SCAN+rVV10 in our DFT code relaxed, mostly from a learned potential's proposal. Each element's binding energies are tied to one measured line, so the functionals' agreement on their size shows little, and it's their changes between members that test them. The runs have a frozen core, and on our test molecules r²SCAN's 2p shifts of Al, Si, P and S were on average 6 to 7% larger than all-electron PySCF's, by up to 0.6 eV, and some metals' were off by as large a share or more. A small shift whose initial- and final-state parts nearly cancel can be off by a larger one. A member with unlike atoms of an element gives the sort that its note names. Unless the quantity names an element, that atom can be of another element from one member to the next, as the one that binds comes first. Outside metals each face has its own zero, its vacuum level, so a change of binding energy between faces includes that of their potentials, and spectra wouldn't show it as it stands. Members can differ in their site and coverage, and their own records have the known errors."], "members": [{"member": "HCOOH", "note": "1s of O in CHO2, bonded to C, and to Al of the surface; counted from free HCOOH's O bonded to C", "r²SCAN": -1.59, "HSE06": -1.65, "PBEsol": -1.6}, {"member": "AcOH", "note": "1s of O in C2H3O2, bonded to C, and to Al of the surface; counted from free AcOH's O bonded to C", "r²SCAN": -0.6, "HSE06": -0.65, "PBEsol": -0.63}, {"member": "EtCOOH", "note": "1s of O in C3H5O2, bonded to C, and to Al of the surface; counted from free EtCOOH's O bonded to C", "r²SCAN": -0.57, "HSE06": -0.61, "PBEsol": -0.59}, {"member": "CF3COOH", "note": "1s of F in C2F3O2, bonded to C, and to Al of the surface; counted from free CF3COOH's F bonded to C; its sort is unchecked against measurements", "r²SCAN": -0.9, "HSE06": -0.95, "PBEsol": -0.95}], "agreement": {"margin": 0.1, "all methods": {"on_each_member's_sign": {"agree": 4, "disagree": 0}, "on_each_pair's_order": {"agree": 5, "disagree": 0, "too_close_to_tell": 1}}, "HSE06 against r²SCAN": {"on_each_member's_sign": {"agree": 4, "disagree": 0}, "on_each_pair's_order": {"agree": 5, "disagree": 0, "too_close_to_tell": 1}, "mean_difference": -0.05, "mean_absolute_difference_as_percent_of_the_mean_size": 5.5, "mean_absolute_difference_in_changes_between_members_as_percent_of_their_mean_size": 1.8}, "PBEsol against r²SCAN": {"on_each_member's_sign": {"agree": 4, "disagree": 0}, "on_each_pair's_order": {"agree": 5, "disagree": 0, "too_close_to_tell": 1}, "mean_difference": -0.0275, "mean_absolute_difference_as_percent_of_the_mean_size": 3.0, "mean_absolute_difference_in_changes_between_members_as_percent_of_their_mean_size": 3.9}}}, {"quantity": "C 1s binding energy from the clean face's vacuum level, in eV", "methods_and_checks": ["Plane-wave PAW DFT in VASP 6.6.1, as the difference of total energies with and without a core hole, corrected on a surface for the hole's periodic images. Each functional takes the same structure, which r²SCAN+rVV10 in our DFT code relaxed, mostly from a learned potential's proposal. Each element's binding energies are tied to one measured line, so the functionals' agreement on their size shows little, and it's their changes between members that test them. The runs have a frozen core, and on our test molecules r²SCAN's 2p shifts of Al, Si, P and S were on average 6 to 7% larger than all-electron PySCF's, by up to 0.6 eV, and some metals' were off by as large a share or more. A small shift whose initial- and final-state parts nearly cancel can be off by a larger one. A member with unlike atoms of an element gives the sort that its note names. Unless the quantity names an element, that atom can be of another element from one member to the next, as the one that binds comes first. Outside metals each face has its own zero, its vacuum level, so a change of binding energy between faces includes that of their potentials, and spectra wouldn't show it as it stands. Members can differ in their site and coverage, and their own records have the known errors."], "members": [{"member": "HCOOH", "note": "1s of C in CHO2, bonded to H and 2 O; its own record has a doubt. Its energy was slow to settle, probably as electrons drifted into a level that the hole pulls down, so every functional's value may include some or all of that transfer.", "r²SCAN": 293.47, "HSE06": 293.76, "PBEsol": 293.35}, {"member": "AcOH", "note": "1s of C in C2H3O2, bonded to 2 O and C; its own record has a doubt. Its energy was slow to settle, probably as electrons drifted into a level that the hole pulls down, so every functional's value may include some or all of that transfer. Its values, but for PBEsol's, are from a second start, which stops sooner, with less transfer of electrons, and where a transfer is real the first may be the better.", "HSE06": 294.28, "PBEsol": 293.86}, {"member": "EtCOOH", "note": "1s of C in C3H5O2, bonded to 2 O and C; its own record has a doubt. Its energy was slow to settle, probably as electrons drifted into a level that the hole pulls down, so every functional's value may include some or all of that transfer.", "HSE06": 294.09, "PBEsol": 293.66}, {"member": "CF3COOH", "note": "1s of C in C2F3O2, bonded to 2 O and C; its own record has a doubt; its sort is unchecked against measurements. Its energy was slow to settle, probably as electrons drifted into a level that the hole pulls down, so every functional's value may include some or all of that transfer.", "r²SCAN": 294.29, "HSE06": 294.73, "PBEsol": 294.19}]}, {"quantity": "shift from the substrate's own line, of a surface atom that the species has changed, in eV", "methods_and_checks": ["Plane-wave PAW DFT in VASP 6.6.1, as the difference of total energies with and without a core hole, corrected on a surface for the hole's periodic images. Each functional takes the same structure, which r²SCAN+rVV10 in our DFT code relaxed, mostly from a learned potential's proposal. Each element's binding energies are tied to one measured line, so the functionals' agreement on their size shows little, and it's their changes between members that test them. The runs have a frozen core, and on our test molecules r²SCAN's 2p shifts of Al, Si, P and S were on average 6 to 7% larger than all-electron PySCF's, by up to 0.6 eV, and some metals' were off by as large a share or more. A small shift whose initial- and final-state parts nearly cancel can be off by a larger one. A member with unlike atoms of an element gives the sort that its note names. Unless the quantity names an element, that atom can be of another element from one member to the next, as the one that binds comes first. Outside metals each face has its own zero, its vacuum level, so a change of binding energy between faces includes that of their potentials, and spectra wouldn't show it as it stands. Members can differ in their site and coverage, and their own records have the known errors."], "members": [{"member": "HCOOH", "note": "2p3/2 of surface Al bonded to 3 O, and to O of the species", "r²SCAN": -0.6, "HSE06": -0.55, "PBEsol": -0.46}, {"member": "AcOH", "note": "2p3/2 of surface Al bonded to 3 O, and to O of the species", "r²SCAN": 0.1, "HSE06": 0.16, "PBEsol": 0.2}, {"member": "EtCOOH", "note": "2p3/2 of surface Al bonded to 3 O, and to O of the species", "r²SCAN": 0.07, "HSE06": 0.13, "PBEsol": 0.17}, {"member": "CF3COOH", "note": "2p3/2 of surface Al bonded to 3 O, and to O of the species; its sort is unchecked against measurements", "r²SCAN": -0.17, "HSE06": -0.13, "PBEsol": -0.06}], "agreement": {"margin": 0.1, "all methods": {"on_each_member's_sign": {"agree": 1, "disagree": 0, "too_close_to_tell": 3}, "on_each_pair's_order": {"agree": 5, "disagree": 0, "too_close_to_tell": 1}}, "HSE06 against r²SCAN": {"on_each_member's_sign": {"agree": 2, "disagree": 0, "too_close_to_tell": 2}, "on_each_pair's_order": {"agree": 5, "disagree": 0, "too_close_to_tell": 1}, "mean_difference": 0.0525, "mean_absolute_difference_as_percent_of_the_mean_size": 22.3, "mean_absolute_difference_in_changes_between_members_as_percent_of_their_mean_size": 3.0}, "PBEsol against r²SCAN": {"on_each_member's_sign": {"agree": 1, "disagree": 0, "too_close_to_tell": 3}, "on_each_pair's_order": {"agree": 5, "disagree": 0, "too_close_to_tell": 1}, "mean_difference": 0.112, "mean_absolute_difference_as_percent_of_the_mean_size": 47.9, "mean_absolute_difference_in_changes_between_members_as_percent_of_their_mean_size": 5.6}}}]}